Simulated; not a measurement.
{"material": "amorphous SiO₂/largely crystalline HfO₂ with an oxide layer of Rb, at 10.9×10¹⁴ cations/cm²", "family": "thinner and thicker dipole layers between amorphous silica and largely crystalline hafnia", "design": {"dopant": "Rb", "codopant": null, "share": 50, "cations": 12}, "added_cations_1e14_per_cm2": {"Rb": 10.88}, "method": "Learned potentials made this structure. NEP89 quenched the two films, and PET-MAD relaxed them, and then, with every mass set to 25 u, melted the middle of the stack at 5000 K, held it at 3200 K for 4.5 ps, cooled it to 1400 K in 9 ps and then to 100 K, and relaxed it. r²SCAN at 500 eV (PAW, Γ point, dipole correction) then relaxed it for up to 12 steps, towards 0.12 eV/Å. Atoms tagged 0 stayed where the potentials put them, and those tagged 2 moved as one body. The undoped stacks' and crystalline oxides' values were calculated beforehand in the DFT code, with the same PAW files. A threshold shift is the vacuum step of a blank, which is the same stack with a layer of HfO₂, less this stack's. The blank's layer has as many cations as this one. What HSE06 adds to the blank is taken from a blank with eight. No cell was tested for whether bonds still join the silica to the hafnia.", "check_against_measurements": "At this dose the method failed its check. With La, Al and Y, mean shifts from the blank were 0.37 V off, where predicting no shift gives 0.29, though the three came out in the measured order. From the stack with no layer, which wasn't the check's zero, they were 0.20 V off. The measured values were interpolated or scaled from other doses, and the other elements and quantities are unchecked at this one. No measured shift was compared for Rb.", "limits": "There is no silicon channel, gate metal or fixed charge, and the layer was put at the interface by hand. The potentials have no explicit long-range electrostatics. PET-MAD's energies favour large dipoles more than r²SCAN's do, so it probably exaggerates differences between layers. The slab's free faces can set its gap. The melt's height is fixed by an assumed volume for each oxide, which the added thickness mostly repeats.", "note": "This is one small glass. Its step scatters from glass to glass by 0.6 to 1.2 V, depending on the layer, so only the mean of many is a prediction. A state's shares are as the DFT code divides it among the atoms, and another division would give other shares.", "zero_of_the_shifts": "The blank only adds HfO₂ to HfO₂, which should shift nothing, yet its vacuum step lies 0.41 ± 0.05 V from that of the stack with no layer, for an unknown cause. So the zero of these shifts is unsure by about that much, and those from the blank were mostly more negative than the measured ones.", "threshold_shift_of_all_cells_V": {"mean": -2.973, "standard_error": 0.124, "cells": 98, "mean_from_the_stack_with_no_layer": -2.576}, "r2SCAN": {"vacuum_step_hafnia_less_silica_eV": 1.951, "slab_gap_eV": 2.382, "highest_filled_state_shares": {"O": 0.93, "Si": 0.01, "Hf": 0.04, "Rb": 0.02}, "lowest_empty_state_shares": {"O": 0.65, "Si": 0.28, "Hf": 0.0, "Rb": 0.07}, "threshold_shift_V": -3.291, "largest_force_left_eV_per_angstrom": 0.081, "dopants": {"Rb": {"effective_coordination_number": 4.95, "oxygen_bond_angstrom": 2.848, "share_of_its_oxygens_on_Si": 0.64, "share_of_its_oxygens_on_Hf": 0.42}}, "Si_O_Si_bridges": 43, "oxygens_on_one_Si": 10, "O_O_bonds": 0}, "structure_from_the_learned_potentials": {"cell_angstrom": [10.5, 10.5, 31.0], "elements": "O O O O O O O O O O Si O O Si O Si O Si Si Si O O Si O Si Si O O O O O O O O O Si Si Si Si O O O O Si Si Si Si O O O O O O Si O Si Si Si O Si Si O O O Si O O O O O O O Hf O O Hf O O O Hf Hf O Hf O Hf Hf Hf Hf O Hf O O Hf O O O Hf Hf Hf O O O O O O O O O O O O Hf Hf O Hf Hf O O O Hf O O Hf O O O O O Hf O O O O O O Hf O O Hf O O O O Hf O O Rb Rb O Rb Rb Rb Rb O Rb Rb Rb O Rb Rb O Rb", "tags": "000000101001100110010111001110000001011111110011010100101011101010111111111211222211112211212122112222211112221211221211111121212122122122112222111111111111111111", "positions_angstrom": [[5.554, 1.892, 6.327], [6.562, 4.452, 5.818], [10.26, 9.547, 7.764], [0.335, 1.472, 8.883], [4.855, 10.169, 7.691], [3.696, 0.195, 5.35], [9.556, 5.433, 13.84], [0.95, 10.071, 5.437], [9.97, 7.636, 12.612], [6.982, 8.707, 7.792], [5.445, 3.518, 6.621], [8.218, 6.428, 10.918], [3.966, 1.552, 12.286], [2.313, 3.588, 6.254], [0.058, 5.784, 8.03], [4.281, 7.604, 10.408], [1.419, 5.816, 12.515], [0.138, 5.9, 6.415], [1.889, 1.726, 8.486], [6.689, 6.304, 11.449], [4.656, 7.613, 8.596], [10.425, 7.277, 10.05], [0.273, 6.503, 13.5], [7.962, 3.565, 9.554], [2.177, 0.62, 5.811], [10.296, 10.442, 9.093], [8.165, 3.857, 12.24], [1.381, 1.632, 12.15], [9.614, 2.06, 11.117], [8.821, 9.131, 5.734], [3.919, 3.954, 6.163], [5.776, 3.847, 8.211], [0.394, 7.495, 6.065], [2.238, 0.575, 7.419], [6.264, 9.827, 5.551], [7.621, 10.207, 10.483], [7.304, 8.705, 6.179], [2.762, 2.156, 11.498], [0.311, 5.765, 9.603], [7.301, 0.674, 11.663], [8.639, 0.197, 9.243], [3.762, 6.246, 11.208], [5.775, 7.598, 11.213], [2.452, 5.332, 11.346], [7.601, 5.665, 6.261], [6.919, 4.729, 9.015], [10.462, 0.86, 11.862], [7.537, 4.107, 14.91], [7.612, 5.646, 7.883], [3.427, 8.871, 10.614], [9.173, 5.46, 5.814], [8.408, 8.904, 11.034], [2.057, 3.175, 7.802], [10.387, 9.056, 6.221], [0.3, 10.193, 10.624], [5.102, 0.3, 6.207], [8.044, 4.809, 13.598], [5.566, 8.991, 8.557], [1.859, 5.494, 9.841], [3.62, 0.09, 17.406], [8.974, 3.493, 10.889], [7.103, 7.134, 5.724], [6.891, 5.917, 13.02], [1.957, 2.213, 5.388], [9.303, 7.612, 11.154], [1.336, 4.87, 5.904], [6.172, 9.772, 9.826], [6.141, 5.23, 10.321], [2.806, 3.793, 11.618], [10.089, 4.588, 10.441], [2.741, 1.779, 9.851], [10.005, 0.232, 13.22], [4.823, 1.278, 19.994], [0.901, 7.78, 18.668], [8.434, 4.698, 21.839], [1.355, 7.201, 24.117], [7.134, 7.843, 19.944], [3.071, 7.285, 20.049], [8.354, 5.836, 25.593], [10.105, 4.536, 25.222], [4.857, 1.952, 24.12], [4.857, 5.833, 25.589], [10.09, 3.479, 21.659], [8.48, 7.687, 22.052], [1.143, 1.515, 19.376], [6.644, 3.511, 21.551], [6.603, 9.785, 25.219], [6.607, 4.54, 25.22], [8.226, 10.109, 21.364], [8.29, 6.227, 20.592], [6.603, 8.312, 23.827], [10.13, 2.725, 19.871], [1.354, 1.95, 24.121], [1.225, 4.733, 21.279], [1.353, 8.641, 25.642], [8.352, 0.583, 25.596], [4.766, 6.116, 20.371], [9.966, 9.564, 22.002], [10.102, 9.787, 25.22], [3.106, 3.062, 23.836], [10.105, 3.062, 23.834], [8.352, 8.642, 25.639], [4.858, 3.392, 25.646], [0.472, 1.431, 17.627], [0.948, 8.205, 21.688], [5.178, 7.45, 21.911], [6.653, 5.128, 20.129], [4.851, 0.583, 25.592], [10.105, 8.312, 23.83], [3.104, 8.314, 23.83], [1.304, 2.294, 22.071], [8.354, 7.2, 24.115], [2.988, 3.632, 21.528], [6.381, 2.452, 19.844], [4.854, 7.201, 24.115], [3.106, 4.536, 25.222], [2.85, 0.408, 16.072], [1.355, 5.832, 25.59], [8.353, 2.271, 22.077], [6.657, 8.892, 21.592], [1.421, 4.972, 17.749], [4.881, 2.033, 21.948], [1.417, 5.801, 19.424], [5.254, 6.648, 18.409], [8.355, 3.393, 25.646], [3.313, 4.811, 19.852], [10.102, 5.784, 23.634], [9.793, 5.759, 19.504], [8.355, 1.95, 24.122], [5.561, 9.883, 20.118], [1.354, 3.39, 25.65], [3.097, 0.534, 23.635], [7.4, 8.799, 17.117], [3.105, 5.785, 23.636], [10.1, 0.534, 23.637], [1.848, 8.8, 19.952], [4.854, 8.641, 25.643], [6.602, 0.535, 23.636], [5.97, 8.483, 18.307], [0.422, 10.402, 20.409], [1.352, 0.582, 25.594], [6.606, 5.785, 23.632], [6.607, 3.063, 23.833], [3.103, 9.788, 25.22], [2.997, 2.259, 20.013], [4.834, 4.541, 21.822], [1.787, 2.596, 15.004], [7.766, 9.255, 13.832], [2.68, 10.399, 18.855], [5.476, 1.888, 10.111], [8.333, 0.628, 18.873], [5.603, 3.98, 17.529], [0.341, 9.886, 15.828], [4.707, 1.215, 17.936], [6.16, 1.96, 13.719], [9.523, 3.688, 17.347], [2.994, 6.919, 16.48], [4.366, 9.152, 17.325], [2.639, 9.526, 13.017], [9.424, 6.94, 16.864], [0.878, 7.168, 14.785], [8.626, 2.077, 7.147]]}, "structure_after_r2SCAN": {"cell_angstrom": [10.5, 10.5, 31.0], "elements": "O O O O O O O O O O Si O O Si O Si O Si Si Si O O Si O Si Si O O O O O O O O O Si Si Si Si O O O O Si Si Si Si O O O O O O Si O Si Si Si O Si Si O O O Si O O O O O O O Hf O O Hf O O O Hf Hf O Hf O Hf Hf Hf Hf O Hf O O Hf O O O Hf Hf Hf O O O O O O O O O O O O Hf Hf O Hf Hf O O O Hf O O Hf O O O O O Hf O O O O O O Hf O O Hf O O O O Hf O O Rb Rb O Rb Rb Rb Rb O Rb Rb Rb O Rb Rb O Rb", "tags": "000000101001100110010111001110000001011111110011010100101011101010111111111211222211112211212122112222211112221211221211111121212122122122112222111111111111111111", "positions_angstrom": [[5.554, 1.892, 6.327], [6.562, 4.452, 5.818], [10.26, 9.547, 7.764], [0.335, 1.472, 8.883], [4.855, 10.169, 7.691], [3.696, 0.195, 5.35], [9.584, 5.376, 13.796], [0.95, 10.071, 5.437], [9.909, 7.554, 12.55], [6.982, 8.707, 7.792], [5.445, 3.518, 6.621], [8.202, 6.44, 10.761], [4.029, 1.548, 12.229], [2.313, 3.588, 6.254], [0.058, 5.784, 8.03], [4.282, 7.607, 10.382], [1.369, 5.733, 12.36], [0.138, 5.9, 6.415], [1.889, 1.726, 8.486], [6.711, 6.31, 11.395], [4.656, 7.613, 8.596], [10.482, 7.263, 10.034], [0.29, 6.445, 13.387], [7.981, 3.562, 9.514], [2.177, 0.62, 5.811], [10.296, 10.442, 9.093], [8.171, 3.875, 12.148], [1.424, 1.614, 12.111], [9.658, 2.056, 11.095], [8.821, 9.131, 5.734], [3.919, 3.954, 6.163], [5.776, 3.847, 8.211], [0.394, 7.495, 6.065], [2.238, 0.575, 7.419], [6.264, 9.827, 5.551], [7.632, 10.214, 10.466], [7.304, 8.705, 6.179], [2.803, 2.133, 11.467], [0.359, 5.752, 9.587], [7.326, 0.687, 11.64], [8.641, 0.216, 9.221], [3.754, 6.264, 11.188], [5.779, 7.593, 11.176], [2.479, 5.294, 11.264], [7.601, 5.665, 6.261], [6.919, 4.729, 9.015], [10.504, 0.847, 11.84], [7.511, 4.038, 14.783], [7.612, 5.646, 7.883], [3.456, 8.898, 10.55], [9.173, 5.46, 5.814], [8.43, 8.901, 10.961], [2.057, 3.175, 7.802], [10.387, 9.056, 6.221], [0.324, 10.179, 10.598], [5.102, 0.3, 6.207], [8.062, 4.78, 13.523], [5.566, 8.991, 8.557], [1.914, 5.454, 9.748], [3.967, 0.003, 16.785], [9.006, 3.477, 10.839], [7.103, 7.134, 5.724], [6.961, 5.947, 12.958], [1.957, 2.213, 5.388], [9.303, 7.597, 11.076], [1.336, 4.87, 5.904], [6.18, 9.786, 9.815], [6.124, 5.209, 10.316], [2.876, 3.772, 11.542], [10.128, 4.562, 10.391], [2.772, 1.75, 9.823], [10.013, 0.191, 13.161], [5.195, 1.189, 19.358], [1.279, 7.674, 18.003], [8.79, 4.625, 21.209], [1.736, 7.071, 23.445], [7.49, 7.747, 19.296], [3.476, 7.223, 19.374], [8.736, 5.706, 24.921], [10.486, 4.406, 24.55], [5.238, 1.822, 23.448], [5.238, 5.703, 24.917], [10.468, 3.443, 21.049], [8.851, 7.583, 21.393], [1.523, 1.465, 18.862], [7.033, 3.414, 20.9], [6.984, 9.655, 24.547], [6.989, 4.41, 24.548], [8.612, 9.995, 20.705], [8.642, 6.127, 19.95], [6.985, 8.182, 23.155], [10.476, 2.658, 19.283], [1.735, 1.82, 23.45], [1.626, 4.651, 20.639], [1.735, 8.511, 24.97], [8.734, 0.453, 24.925], [5.161, 6.04, 19.72], [10.34, 9.42, 21.342], [10.484, 9.657, 24.548], [3.487, 2.932, 23.164], [10.486, 2.932, 23.162], [8.733, 8.512, 24.967], [5.24, 3.262, 24.975], [0.894, 1.446, 17.098], [1.316, 8.055, 20.999], [5.556, 7.356, 21.252], [7.033, 5.018, 19.452], [5.233, 0.453, 24.92], [10.486, 8.182, 23.158], [3.486, 8.184, 23.158], [1.691, 2.193, 21.379], [8.736, 7.07, 23.443], [3.388, 3.558, 20.892], [6.745, 2.356, 19.184], [5.235, 7.071, 23.444], [3.487, 4.406, 24.55], [3.191, 0.386, 15.466], [1.737, 5.702, 24.918], [8.726, 2.184, 21.41], [7.035, 8.801, 20.964], [1.81, 4.826, 17.135], [5.256, 1.924, 21.288], [1.812, 5.71, 18.784], [5.635, 6.595, 17.749], [8.737, 3.263, 24.975], [3.701, 4.746, 19.213], [10.483, 5.654, 22.963], [10.178, 5.653, 18.918], [8.736, 1.82, 23.45], [5.922, 9.791, 19.487], [1.736, 3.26, 24.978], [3.479, 0.404, 22.964], [7.714, 8.865, 16.554], [3.486, 5.655, 22.964], [10.482, 0.404, 22.965], [2.215, 8.701, 19.289], [5.236, 8.511, 24.971], [6.983, 0.405, 22.964], [6.278, 8.453, 17.715], [0.794, 10.286, 19.771], [1.733, 0.452, 24.922], [6.988, 5.655, 22.96], [6.989, 2.933, 23.161], [3.485, 9.658, 24.548], [3.403, 2.204, 19.348], [5.229, 4.453, 21.17], [2.114, 2.792, 15.023], [7.784, 9.188, 13.8], [3.054, 10.323, 18.229], [5.531, 1.93, 10.135], [8.704, 0.602, 18.285], [5.768, 3.924, 16.994], [0.585, 9.779, 15.615], [5.103, 1.092, 17.277], [6.103, 1.711, 13.914], [9.76, 3.626, 16.863], [3.397, 6.75, 15.84], [4.68, 9.05, 16.634], [2.782, 9.563, 13.012], [9.568, 6.886, 16.521], [1.005, 7.139, 14.586], [8.668, 2.097, 7.138]]}, "run_times": ["melt and quench of 2 cells with the learned potential PET-MAD, 64 runs (162 atoms): 3,650 to 7,437 s each on 4 vCPUs (AMD EPYC).", "r²SCAN relaxation, 106 runs (162 atoms): 187 to 972 s each on 16 vCPUs (AMD EPYC, Intel Xeon).", "HSE06 single point, 4 runs (162 atoms): 448 to 1,031 s each on 16 vCPUs (AMD EPYC, Intel Xeon).", "r²SCAN relaxation (162 atoms): 435 s on 16 vCPUs (AMD EPYC)."]}